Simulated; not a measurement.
{"formula": "NpCoBeP2", "space_group": "I-4m2", "property": "orbital make-up of the electronic states", "method": {"name": "r²SCAN, with Löwdin's projections of the states", "program": "our DFT code", "known_error": "In our tests on 61 crystals, our DFT code and VASP agreed within 0.05 eV on a centre and 1 point on a share nine times in ten, but another choice of orbitals often changes a share by 10 to 60% of itself, and typically moves a centre by 0.1 eV, or by 0.3 for an early metal's d and 0.7 for a metal's p."}, "notes": ["Our DFT code projects the states on free atoms' orbitals, made orthogonal by Löwdin's method, and our own script averages over energy, so counts and shares are approximate.", "A shell's centre is the mean energy of the middle 80% of its filled states, over all its element's atoms, and its marks are the means around their 10% and 90% points. Its count includes its share of the bonds, so a formally empty shell has one too.", "Energies are from the Fermi level, and states are counted down to −12 eV, or −17 for Np 6d and P 3p. A shell may have gaps between its marks, so its centre is a mean and needn't be a level. Weight in a distant band can pull a mark far out, and the centre too.", "In reality the 5f states of Np are much changed by spin–orbit coupling and by correlation, which are left out, so their figures are only a rough guide.", "Densities of states are of both spins, and are converged to about 5%, except beside narrow peaks and in dips. Those at the Fermi level are averaged over about 0.1 eV, so beside a steep edge they take in its tail.", "The rest of the states lies in shells that aren't named, such as most elements' outer s, or in no orbital, as between the atoms. Most metals' empty p shells aren't projected on, so their neighbours' counts and shares take in part of that weight.", "The d shell of Np is wide enough to take in part of the neighbours' states, so its weight in the filled states and at the Fermi level can be too high.", "The remaining notes are on the crystal's structure and ground state.", "r²SCAN puts the magnetic metals Cr, Fe and Co too low in energy beside many of their compounds, so one that has been made can seem unstable, most of all where that element is among its competing phases.", "A partly filled 5f shell has several states in r²SCAN, and a calculation can end in one that is up to 0.1 eV per atom above the lowest, with another gap and another ranking of the magnetic orders. In our tests, r²SCAN's volumes for metals with moments on uranium, plutonium or americium ran from 6% too small to 15% too large.", "The ground state's moments on neptunium are the spins alone, without the orbital moments that spin–orbit coupling brings. The real moments on neptunium, and their order, may be quite different, and in many such metals they vanish.", "DFT can miss strong correlation in the 5f bands of neptunium, so the real states at the Fermi level may be quite different.", "r²SCAN can give a metal moments that are too large, or that the real one lacks, and can choose the wrong order."], "caution": "The crystal's structure or ground state is in some doubt; see the notes after the results.", "structure": {"cell": {"a": 3.638, "c": 10.728}, "sites": [["Np", "2a", 0, 0, 0], ["Co", "2c", 0, 0.5, 0.25], ["Be", "2d", 0, 0.5, 0.75], ["P", "4e", 0, 0, 0.3656]], "relaxed_in": "r²SCAN", "starting_structure": "a calculated one from the Alexandria database"}, "values": {"filled_shells": {"Np 6d": {"electrons_per_atom": 2.6, "centre_eV": null, "lower_mark_eV": null, "upper_mark_eV": -0.7}, "Np 5f": {"electrons_per_atom": 4.2, "centre_eV": -0.96, "lower_mark_eV": -2.3, "upper_mark_eV": -0.3}, "Co 3d": {"electrons_per_atom": 8.0, "centre_eV": -2.04, "lower_mark_eV": -4.6, "upper_mark_eV": -0.6}, "P 3p": {"electrons_per_atom": 3.4, "centre_eV": -4.53, "lower_mark_eV": -6.7, "upper_mark_eV": -1.6}}, "states_at_the_fermi_level_per_eV_per_atom": 0.5, "mean_states_per_eV_per_atom_in_ranges_from_the_fermi_level": {"−1.5 to 0 eV": 1.17, "−0.3 to 0 eV": 0.72, "0 to 0.3 eV": 0.44, "0 to 1.5 eV": 0.74}, "shares_at_the_fermi_level_percent": {"Co 3d": 32, "Np 5f": 32, "P 3p": 15, "Np 6d": 11, "the rest": 10}, "states_at_the_fermi_level_per_eV_per_atom_of_its_element": {"Np 6d": 0.29, "Np 5f": 0.8, "Co 3d": 0.82, "P 3p": 0.19}}, "ground_state": {"method": "r²SCAN", "program": "our DFT code", "energy_above_hull_meV_per_atom": 65, "magnetic_order": "ferromagnetic", "kind_of_order_is_decided_in_this_method": false}, "notes_on_the_results": {"notes": ["Part of Np 6d lies far down, among the s bands, which pull its lower mark down to −10.8 eV, and can pull its centre too, which comes out at −3.91 eV, so neither is given as a value.", "Within 1.5 eV of the Fermi level the density of states, per eV and atom and averaged over about 0.1 eV, is highest (1.82) at −1.40 eV. It stays above half of that from −1.73 to −0.28 eV, which reaches beyond those 1.5 eV. Within 1.5 eV of the Fermi level it is lowest (0.39) at +0.35 eV.", "The remaining notes are on the crystal's structure and ground state.", "The magnetic order is undecided, since an order that lay near or below parallel spins in rougher runs has no final run on this structure.", "A distortion to a lower symmetry strains the crystal by up to 0.5%, which is averaged out in the structure that is given.", "Spin–orbit coupling takes the ground state's density of states at the Fermi level from 0.50 to 0.64 per eV per atom."]}, "run_times": {"this_property": ["Our DFT code, r²SCAN single point with density of states (10 atoms, 500 k-points, 3,610-point k-mesh for the density of states, spin-polarised): 6.3 min on 16 vCPUs (Intel Xeon)."]}}